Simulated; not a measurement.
{"material": "amorphous C₈₃Si₁₀N₇ at 3.096 g/cm³", "nominal_atomic_percent": {"C": 83.0, "N": 7.0, "Si": 10.0}, "how_its_cells_were_made": "Learned potentials (NEPs) cooled 6 melts of about 100 atoms (starting temperature 4800 to 5400 K) at 12 to 720 K/ps, at the stated density. Of several coolings of each, the amorphous one of lowest energy was annealed by the learned potential PET-MAD. The amorphous ones were 6 from NEP89. VASP, in r²SCAN+rVV10 without spin, then relaxed each glass's atoms at 0 K. Springs hindered gas molecules from forming while it was hot. The density is an input. So fast a quench leaves far more dangling bonds than a real film has, and the composition may really crystallise or unmix.", "cell": "Number 5 of 6. One cell's values scatter about the glass's.", "atoms_in_the_cell": {"C": 81, "N": 6, "Si": 10}, "structure": {"method": "A learned potential's quench, last relaxed in r²SCAN+rVV10 by our DFT code.", "cubic_cell_side_angstrom": 8.953, "positions_angstrom": {"C": [[1.87, 3.06, 0.92], [3.32, 5.6, 6.94], [7.06, 8.55, 3.95], [5.44, 8.34, 1.83], [6.82, 8.55, 2.36], [5.97, 6.02, 6.63], [8.25, 3.17, 1.57], [0.62, 5.11, 0.78], [8.95, 1.04, 4.65], [0.45, 6.09, 4.79], [5.92, 1.62, 1.48], [3.23, 2.54, 1.55], [8.69, 8.49, 4.1], [1.5, 7.18, 0.06], [0.1, 8.09, 2.57], [3.62, 7.84, 8.33], [4.93, 0.65, 1.46], [4.41, 3.45, 1.4], [6.72, 5.41, 1.46], [1.35, 4.5, 3.01], [7.03, 5.39, 7.23], [6.25, 7.3, 5.94], [0.55, 7.57, 5.08], [3.71, 5.56, 0.3], [2.48, 5.03, 5.84], [1.45, 6.85, 7.64], [2.59, 8.53, 3.86], [1.26, 1.54, 4.02], [6.94, 0.89, 6.13], [3.07, 4.93, 8.24], [4.74, 5.26, 6.33], [3.55, 1.04, 1.62], [7.23, 3.18, 4.37], [6.14, 3.16, 7.13], [2.06, 7.99, 5.08], [4.21, 6.89, 0.3], [6.6, 8.42, 6.75], [1.19, 5.88, 3.47], [2.78, 3.54, 5.59], [7.01, 6.12, 3.83], [0.28, 3.8, 5.58], [8.53, 3.46, 7.97], [3.48, 1.76, 2.97], [0.8, 4.0, 1.71], [0.97, 5.16, 5.92], [0.94, 1.92, 0.49], [2.9, 7.08, 7.18], [0.67, 4.56, 8.36], [7.16, 4.0, 7.58], [8.54, 1.31, 6.21], [0.62, 5.62, 7.35], [7.8, 7.53, 1.91], [8.53, 2.51, 0.19], [3.02, 7.98, 6.03], [8.04, 4.18, 4.87], [6.17, 1.66, 7.28], [6.59, 7.34, 4.58], [0.16, 2.76, 6.67], [7.76, 1.82, 3.98], [2.41, 7.97, 2.63], [4.25, 4.82, 1.36], [8.05, 5.5, 4.59], [8.94, 0.44, 7.38], [6.64, 0.9, 4.51], [8.19, 6.22, 7.49], [5.78, 3.03, 1.42], [4.99, 3.77, 6.54], [2.52, 8.92, 1.54], [4.93, 7.09, 1.47], [4.07, 3.0, 5.89], [2.52, 1.0, 3.8], [7.19, 0.93, 1.69], [1.05, 6.4, 1.09], [2.1, 3.88, 8.49], [6.92, 3.91, 1.46], [8.12, 1.84, 2.45], [3.16, 5.37, 4.57], [5.29, 5.69, 1.93], [2.64, 5.34, 3.28], [1.2, 7.01, 2.46], [2.36, 8.32, 0.21]], "N": [[7.53, 6.2, 2.44], [4.26, 1.69, 5.51], [5.97, 3.39, 3.95], [4.45, 5.5, 4.88], [2.85, 1.37, 7.5], [6.69, 8.29, 8.12]], "Si": [[0.74, 0.85, 2.03], [0.01, 7.73, 6.82], [2.02, 2.73, 7.06], [1.52, 0.7, 8.27], [5.06, 1.82, 4.02], [7.31, 6.89, 0.12], [7.44, 0.98, 8.64], [4.2, 0.49, 6.9], [1.49, 3.27, 4.32], [5.54, 5.07, 3.65]]}}, "density": {"method": "It's an input.", "g_per_cm3": 3.1}, "pressure": {"method": "The static pressure at that density, in r²SCAN+rVV10 by our DFT code.", "known_error": "It was within 1.5 GPa of VASP's in 19 films. It depends on the quench, and isn't a prediction of a deposited film's stress.", "caution": "Some of these results are doubtful; see the notes after them.", "gpa": 11.8, "notes_on_the_results": {"caution": ["At this density the quenched network is strongly compressed, so the values below aren't those of a film that is free of stress."]}}, "thermal_conductivity": {"method": "Calculated by the harmonic theory of Allen and Feldman, in r²SCAN+rVV10 without spin, by our plane-wave PAW DFT code. That relaxed the cell's atoms again at its volume, to 0.003 eV/Å, and found its force constants by perturbation theory, at 500 eV and the k-point (¼, ¼, ¼). They were interpolated to 4×4×4 wavevectors. The long-ranged forces of the Born charges are left out in this cell, where the filled and empty levels at that k-point, which may be a defect's, lie within 0.5 eV, and the levels there are smeared by 0.05 eV. A mode's diffusivity sums its couplings to the others by the heat flux, and we gave that sum's delta function a Gaussian's standard deviation of 2.8 meV, which is four spacings of the lower half of the modes. The modes have Bose–Einstein statistics, and the structure is frozen at every temperature. Anharmonicity, the long free paths of sound waves, any electrons' heat and a film's interfaces are left out.", "known_error": "It failed its check, and can read far too low. For 17 films of silicon nitride, silicon and carbon at room temperature, it gave a median 0.7 of the measured value, and 0.4 to 1.0 for eight in ten. It told them apart no better than one constant does. Hydrogenated silicon came out at a third of the measured value, and a bulk diamond-like carbon at under a tenth. Three carbon films read 0.8 to 1.5 at room temperature, and 0.4 to 0.9 at 100 K.", "cautions": ["Some of these results are doubtful; see the notes after them."], "at_300_k_w_per_m_k": 1.66, "along_x_y_and_z_at_300_k_w_per_m_k": [1.45, 2.08, 1.44], "by_temperature_w_per_m_k": {"100 K": 0.427, "150 K": 0.779, "200 K": 1.12, "250 K": 1.41, "300 K": 1.66, "400 K": 2.02, "500 K": 2.26, "600 K": 2.42}, "notes_on_the_results": {"cautions": ["In this cell, halving or doubling the Gaussian changes the value at 300 K by 10%.", "In this cell, halving or doubling the Gaussian changes the value at 100 K by 33%."]}}, "run_times": ["r²SCAN+rVV10 relaxation, perturbation theory and Allen–Feldman sums in our DFT code (97 atoms): 290 s on 16 vCPUs (AMD EPYC)."]}